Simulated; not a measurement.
{"formula": "Pd2Au3Bi4", "space_group": "C2/m", "property": "Bader charges", "method": {"name": "r²SCAN, with Bader's analysis of the density", "program": "our DFT code", "known_error": "In our tests on over 100 crystals, our DFT code's and VASP's mean charges of an element differed by 0.01 e in the median, and by about 0.3 e at most, in perchlorates, where our DFT code's match a calculation with all the electrons."}, "notes": ["Sites are numbered by element in the order of the structure's list, and are given only where an element's atoms differ by 0.05 e or more.", "A Bader charge is not an oxidation state: in a salt it's usually smaller, and in an alloy it also counts how the atoms share the space.", "Our own script averages the atoms' charges, and gives any maximum of the density on a bond between two like atoms of a non-metal or metalloid to those atoms.", "Electrons between the atoms, as in an electride, count as an atom's unless the density has a maximum there.", "The values leave out spin–orbit coupling."], "structure": {"cell": {"a": 15.526, "b": 4.286, "c": 6.703, "beta": 110.58}, "sites": [["Pd", "4i", 0.3902, 0, 0.0449], ["Au", "2a", 0, 0, 0], ["Au", "4i", 0.0926, 0, 0.6688], ["Bi", "4i", 0.227, 0, 0.1672], ["Bi", "4i", 0.421, 0, 0.6374]], "relaxed_in": "r²SCAN", "starting_structure": "a calculated one from the Alexandria database"}, "values": {"mean_charges_e": {"Pd": -0.32, "Au": -0.41, "Bi": 0.47}, "charges_of_unlike_sites_e": {"Au1": -0.38, "Au2": -0.43, "Bi1": 0.43, "Bi2": 0.51}, "mean_basin_volumes_Å3": {"Pd": 17.7, "Au": 22.3, "Bi": 26.6}}, "ground_state": {"method": "r²SCAN", "program": "our DFT code", "energy_above_hull_meV_per_atom": 90, "magnetic_order": "none"}, "run_times": {"this_property": ["Our DFT code, r²SCAN single point with Bader charges (9 atoms, 450 k-points): 16 s on 16 vCPUs (AMD EPYC)."]}}